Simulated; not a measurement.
{"formula": "B4C", "space_group": "Cm", "property": "the band gap in LAK, TASK, mTASK or HLE17, semilocal stand-ins for a hybrid", "method": {"name": "a meta-GGA made for gaps, starting from the crystal as relaxed in r²SCAN", "program": "VASP 6.6.1", "settings": {"functional": "LAK"}, "run_in": "LAK", "in_general": "Each meta-GGA is self-consistent on the ground state's structure and magnetic order, without spin–orbit coupling. In our tests against measured gaps, mean errors for s–p semiconductors and wide-gap insulators were: TASK +0.1 and −0.5 eV, mTASK +0.4 and +0.5, LAK −0.2 and −2.4, HLE17 −0.3 and −1.7, and r²SCAN −0.6 and −2.5. All were low for oxides with empty d shells, and TASK averaged −0.7 in oxides and fluorides. VASP gives the levels, and our own scripts find the band edges. Any check in GPAW calls Libxc through a wrapper of our own for LAK and HLE17, and makes some of its PAW files afresh.", "caveats": ["Real boron carbide has mostly B₁₁C icosahedra and C–B–C chains, and is rhombohedral because the C takes different places in different icosahedra. In this ordered monoclinic model it always takes the same."]}, "structure": {"cell": {"a": 8.753, "b": 5.594, "c": 5.045, "beta": 118.8}, "sites": [["B", "2a", 0, 0, 0], ["B", "2a", 0.1852, 0, 0.6568], ["B", "2a", 0.3834, 0, 0.6312], ["B", "2a", 0.6939, 0, 0.8083], ["B", "4b", 0.0249, 0.1625, 0.324], ["B", "4b", 0.1327, 0.2568, 0.1185], ["B", "4b", 0.2509, 0.2543, 0.5141], ["B", "4b", 0.3566, 0.161, 0.304], ["C", "2a", 0.1965, 0, 0.9944], ["C", "2a", 0.5729, 0, 0.9232], ["C", "2a", 0.8177, 0, 0.701]], "relaxed_in": "r²SCAN", "starting_structure": "a calculated one from the Materials Project"}, "values": {"band_gap_in_LAK_in_eV": 3.47, "excess_of_the_least_direct_gap_over_the_band_gap_in_LAK_in_eV": 0.31}, "notes_on_the_results": {"notes": ["Band gap in LAK, by VASP, on the structure that r²SCAN gave: 3.47 eV, indirect, from the zone-boundary point k = (1, 0, 0) to the zone-boundary point k = (0, 0, 0.5). The least direct gap is 3.78 eV, at the zone-boundary point k = (0, 0, 0.5). Here k is in the reciprocal axes of the conventional cell.", "Band gap in r²SCAN itself, by our DFT code in the ground state: 3.22 eV, indirect, from the zone-boundary point k = (1, 0, 0) to the zone-boundary point k = (0, 0, 0.5)."]}, "run_times": {"this_calculation": ["VASP, LAK ground state and band-edge search (15 atoms, 80 k-points): 91 s on 16 vCPUs (AMD EPYC)."]}}